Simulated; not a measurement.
{"formula": "BaMgAsH", "space_group": "P3m1", "property": "refractive index and optical absorption", "method": {"name": "r²SCAN by independent particles, moved to HSE06's gap, without excitons, local fields, phonons or spin–orbit coupling", "program": "dft", "known_error": "In our tests on 54 crystals with direct gaps over 1.2 eV, it missed the refractive index measured below the gap by 3% on average, while Abbe numbers were about a quarter too high, and absorption near the edge was often only half the measured."}, "notes": ["The onsets share the error of HSE06's gap. In our tests on 150 semiconductors to which it gave 1 to 4 eV, HSE06 missed the measured gap by 0.3 eV on average, and was up to about 1 eV too narrow in ionic ones.", "The remaining notes are on the crystal's structure and ground state.", "The gap in r²SCAN is typically 20 to 30% too narrow, by our tests."], "caution": "Some of these results are doubtful; see the notes after them.", "values": {"refractive_index_at_long_wavelengths": 2.66, "electronic_permittivity": 7.07, "refractive_index_at_589_nm": 2.98, "refractive_index_at_589_nm_by_polarisation": {"across c": 3.02, "along c": 2.91}, "birefringence_at_long_wavelengths": 0.079, "birefringence_at_589_nm": 0.109, "abbe_number": null, "onset_of_direct_absorption_at_1_per_μm_eV": 2.93, "onset_above_band_gap_eV": 0.47, "onset_of_direct_absorption_at_10_per_μm_eV": 3.08, "direct_absorption_at_589_nm_per_μm": 0, "efficiency_of_an_ideal_solar_cell_0.5_μm_thick_by_direct_absorption_percent": 4.4}, "structure": {"cell": {"a": 4.506, "c": 5.12}, "sites": [["Ba", "1a", 0, 0, 0], ["Mg", "1b", "1/3", "2/3", 0.4634], ["As", "1c", "2/3", "1/3", 0.5456], ["H", "1b", "1/3", "2/3", 0.0884]], "relaxed_in": "r²SCAN", "starting_structure": "a calculated one from the Alexandria database"}, "ground_state": {"method": "r²SCAN", "program": "dft", "energy_above_hull_meV_per_atom": 0, "magnetic_order": "none"}, "notes_on_the_results": {"notes": ["Every transition is moved up by 0.22 eV, which makes the least direct gap 2.92 eV, as in HSE06. The band gap in HSE06 is 2.46 eV, and without phonons nothing is absorbed between the two.", "The transition across r²SCAN's least direct gap, at Γ, is allowed: its Kane energy 2|p|²/m is 7.33 eV, as a mean over polarisations (11 across c and 0.00 along c). That is summed over the 2 transitions within about 0.03 eV of the lowest.", "The polarisations' onsets lie close together: their spread, from where one reaches 1 per μm to where all do, is 0.07 eV.", "Up to 10 eV, the mean ε₂, smoothed by 0.1 eV, has a peak of 15 at 3.7 eV.", "The mean index rises by 0.3339 from 656 to 486 nm, for an Abbe number of 5.9, which doesn't count, since with phonons the crystal would absorb some of that light across its indirect gap.", "Sunlight (AM1.5G) offers 6.7 mA/cm² above the band gap of 2.46 eV, of which a film 500 nm thick on a mirror, with no reflection at its front, absorbs 2.2 by direct transitions. With only the radiative loss of a perfect absorber with that gap, a film's efficiency would be 4.4%. With so indirect a gap a real film also absorbs with a phonon's help, as silicon does, and could be far more efficient."]}, "run_times": {"this_property": ["HSE06 single point with band energies (4 atoms, 5×5×5 k-mesh, bands at 5 k-points): 17 s on 16 vCPUs (Intel Xeon).", "r²SCAN single point with independent-particle optics (4 atoms, 180 k-points, 41 bands, k·p interpolation between the k-points): 22 s on 4 vCPUs (Intel Xeon).", "r²SCAN single point with independent-particle optics (4 atoms, 180 k-points, 1 k-point for the optics, 14 empty bands): 10 s on 4 vCPUs (Intel Xeon).", "Together these used 6.7 vCPU-minutes."]}}